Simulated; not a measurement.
{"formula": "Pt2Sn3", "space_group": "P6_3/mmc", "property": "shifts of the vibrations at Γ with pressure", "method": {"name": "harmonic modes at Γ, from force constants by perturbation theory in r²SCAN, in cells with 2% less and more volume, with the shape and atoms relaxed", "program": "The DFT code, with our own scripts for the modes and their slopes", "known_error": "In our only test on a metal, Sb, the slope was nearly twice the measured one, while in 14 insulators without moments, half of 62 measured slopes, all under 10 cm⁻¹ per GPa, were met within 0.4."}, "notes": ["A Grüneisen parameter is −d ln ν/d ln V, and a slope is that times the frequency over the bulk modulus, both at zero pressure and 0 K.", "Under 50 cm⁻¹ neither a Grüneisen parameter nor a slope counts as a value, since a small error in the forces can change them much.", "In our tests, two codes' Grüneisen parameters differed by up to 0.15 for lines above 170 cm⁻¹, and mostly by up to 0.4 for those from 90 to 150, and none under 90 was compared. For a line near 90 cm⁻¹ that pressure softens fast, they were −5.9 and −4.4.", "The k-points can move a metal's low modes far: in our tests a denser mesh raised one by half in one metal, and made a large imaginary one real in another.", "The values leave out spin–orbit coupling."], "caution": "Some of these results are doubtful; see the notes after them.", "structure": {"cell": {"a": 4.368, "c": 13.068}, "sites": [["Pt", "4f", "1/3", "2/3", 0.1428], ["Sn", "2b", 0, 0, 0.25], ["Sn", "4f", "1/3", "2/3", 0.5714]], "relaxed_in": "r²SCAN", "starting_structure": "a measured one from the Crystallography Open Database"}, "values": {"highest_mode_slope_cm-1_per_GPa": 3.1, "highest_mode_gruneisen_parameter": 2.11, "least_gruneisen_parameter_of_modes_from_50_cm-1": 2.0, "modes": [{"frequency_cm-1": 43, "symmetry": "E2g", "allowed_in": "Raman", "gruneisen_parameter": null, "slope_cm-1_per_GPa": null, "kinetic_energy_and_motion": "Pt 62%, Sn 38%"}, {"frequency_cm-1": 48, "symmetry": "E1g", "allowed_in": "Raman", "gruneisen_parameter": null, "slope_cm-1_per_GPa": null, "kinetic_energy_and_motion": "Pt 80%, Sn 20%"}, {"frequency_cm-1": 119, "symmetry": "E2g", "allowed_in": "Raman", "gruneisen_parameter": 2.7, "slope_cm-1_per_GPa": 2.7, "kinetic_energy_and_motion": "Sn 86%"}, {"frequency_cm-1": 134, "symmetry": "A1g", "allowed_in": "Raman", "gruneisen_parameter": 2.6, "slope_cm-1_per_GPa": 3.0, "kinetic_energy_and_motion": "Pt 86%"}, {"frequency_cm-1": 142, "symmetry": "A2u", "allowed_in": "infrared", "gruneisen_parameter": 2.2, "slope_cm-1_per_GPa": 2.6, "kinetic_energy_and_motion": "Sn 80%, Pt 20%"}, {"frequency_cm-1": 150, "symmetry": "B1g", "allowed_in": "neither Raman nor infrared", "gruneisen_parameter": 2.0, "slope_cm-1_per_GPa": 2.6, "kinetic_energy_and_motion": "Sn 100%"}, {"frequency_cm-1": 154, "symmetry": "E1u", "allowed_in": "infrared", "gruneisen_parameter": 2.3, "slope_cm-1_per_GPa": 3.0, "kinetic_energy_and_motion": "Sn 57%, Pt 43%"}, {"frequency_cm-1": 154, "symmetry": "A1g", "allowed_in": "Raman", "gruneisen_parameter": 2.1, "slope_cm-1_per_GPa": 2.8, "kinetic_energy_and_motion": "Sn 86%"}, {"frequency_cm-1": 171, "symmetry": "E1g", "allowed_in": "Raman", "gruneisen_parameter": 2.1, "slope_cm-1_per_GPa": 3.0, "kinetic_energy_and_motion": "Sn 80%, Pt 20%"}, {"frequency_cm-1": 171, "symmetry": "E2g", "allowed_in": "Raman", "gruneisen_parameter": 2.11, "slope_cm-1_per_GPa": 3.1, "kinetic_energy_and_motion": "Sn 76%, Pt 24%"}], "other_modes_as_cm-1_and_gruneisen_parameter": [[84, 2.6], [98, 3.1], [101, 2.3], [106, 2.4], [117, 2.7], [151, 2.2], [157, 2.4]], "bulk_modulus_GPa": 118, "percent_change_of_axes_for_1_percent_of_volume": {"a": 0.34, "c": 0.32}}, "ground_state": {"method": "r²SCAN", "program": "dft", "energy_above_hull_meV_per_atom": 0, "magnetic_order": "none"}, "notes_on_the_results": {"notes": ["If it's really a metal, free electrons largely hide the infrared lines.", "A separate calculation of its harmonic spectrum, by frozen waves, found no imaginary mode at its own wavevectors."]}, "run_times": {"this_property": ["r²SCAN relaxation in a fixed cell, 5 runs (10 atoms, 484 k-points, 3 steps): 13 to 29 s each on 16 vCPUs (AMD EPYC), summing to 94 s.", "r²SCAN DFPT Γ-point phonons with their ground state, 3 runs (10 atoms, 484 k-points): 3.1 to 8.3 min each on 16 vCPUs, summing to 16 min.", "Together these used 4.6 vCPU-hours."]}}